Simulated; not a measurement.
{"material": "amorphous Si₁₈Sb₁₆Te₅₂.₁Se₁₃.₉", "family": "chalcogenide glasses", "design": {"Ge": 0, "As": 0, "Sb": 16, "Si": 18, "Ga": 0, "chalcogens": {"Te": 79, "Se": 21}}, "nominal_atomic_percent": {"Si": 18, "Sb": 16, "Te": 52.14, "Se": 13.86}, "method": "One small cell of this glass, which a learned potential quenched from the melt. r²SCAN-D3 in the DFT code relaxed the atoms without spin, in a cell whose volume the potential had set, and HSE06 was run on the result. A gap lies between a cell's highest filled and lowest empty levels at Γ. The gap without tail states leaves about four orbitals per hundred atoms out of each band. The formation energy is from the elements' crystals, with no correction. The quench is many orders of magnitude faster than any real melt's, and the glass has no hydrogen or pores, so a deposited film may be denser or lighter. This composition may crystallise or unmix when it is really melted. In tests r²SCAN-D3 lowered the potential's resting cells by 20 to 75 meV/atom, so the potential's structures are approximate. No glass with Sb and without Ge was compared with measurements. In such selenides this potential has given Sb four Se at 2.72 Å, where measured Ge–Ga–Sb–Se glasses have three at 2.58 Å, so this network may be its artefact.", "check_against_measurements": "None of these values has been checked against measurements.", "atoms_in_the_cell": {"Sb": 12, "Se": 11, "Si": 14, "Te": 41}, "shows_crystalline_order": false, "formation_energy_ev_per_atom": -0.065, "r2scan_gap_ev": 0.289, "r2scan_gap_without_tail_states_ev": 1.425, "hse06_gap_ev": 0.466, "hse06_gap_without_tail_states_ev": 1.821, "relaxation": {"converged": true, "steps": 18, "energy_change_ev": -1.322, "largest_force_left_ev_per_angstrom": 0.048}, "structure_from_the_learned_potential": {"cubic_cell_side_angstrom": 14.068, "positions_angstrom": {"Sb": [[7.588, 13.044, 4.645], [5.783, 1.796, 1.118], [9.722, 8.87, 1.424], [3.224, 0.245, 12.239], [11.987, 5.676, 0.244], [1.499, 11.939, 12.432], [7.195, 10.694, 12.588], [11.395, 2.871, 13.556], [13.812, 8.884, 2.484], [1.227, 8.222, 8.055], [11.243, 6.072, 4.47], [3.274, 0.218, 3.893]], "Se": [[7.554, 6.196, 4.475], [4.987, 3.303, 10.746], [13.952, 13.29, 5.927], [13.532, 1.11, 2.312], [11.35, 6.811, 10.625], [5.552, 1.487, 3.687], [2.597, 3.578, 1.499], [11.229, 12.516, 2.338], [9.568, 7.932, 7.485], [12.499, 2.388, 6.385], [7.268, 6.605, 10.205]], "Si": [[11.545, 0.505, 3.308], [13.258, 13.072, 1.387], [10.226, 13.515, 6.978], [0.507, 1.37, 6.471], [4.399, 4.43, 8.846], [8.342, 6.128, 8.213], [11.607, 7.402, 8.406], [10.707, 4.606, 10.525], [3.733, 5.563, 1.459], [6.741, 5.952, 6.525], [4.003, 4.832, 12.173], [5.135, 6.579, 9.328], [11.954, 0.3, 5.624], [8.953, 12.792, 10.483]], "Te": [[5.717, 5.291, 13.989], [2.967, 10.356, 8.941], [9.504, 11.381, 5.916], [8.35, 8.238, 13.088], [11.14, 13.394, 9.328], [5.178, 7.907, 7.212], [8.245, 0.934, 6.723], [1.052, 11.545, 2.087], [12.867, 9.584, 8.42], [1.533, 1.584, 8.801], [5.627, 3.651, 6.809], [7.298, 0.648, 10.72], [2.142, 7.409, 0.606], [13.367, 5.414, 2.683], [9.625, 12.132, 12.822], [7.764, 10.707, 9.773], [1.069, 12.221, 9.633], [9.61, 6.013, 1.725], [4.103, 9.327, 0.229], [8.419, 0.783, 0.985], [3.529, 7.152, 11.163], [9.792, 2.304, 2.839], [7.145, 11.132, 2.106], [4.623, 6.153, 3.717], [5.564, 11.57, 6.009], [12.979, 5.873, 6.964], [11.581, 8.869, 4.31], [4.724, 13.363, 0.326], [9.102, 3.949, 12.358], [1.896, 4.342, 8.506], [1.878, 3.739, 13.067], [2.0, 2.56, 4.821], [9.646, 3.976, 8.324], [3.844, 13.604, 6.558], [13.159, 13.312, 12.938], [4.716, 10.123, 2.828], [2.03, 6.141, 4.768], [12.668, 3.147, 11.052], [4.971, 13.292, 10.228], [1.746, 8.846, 5.321], [12.268, 9.012, 0.086]]}}, "structure_relaxed_by_dft": {"cubic_cell_side_angstrom": 14.068, "positions_angstrom": {"Sb": [[7.554, 13.128, 4.688], [5.63, 1.582, 1.2], [9.751, 8.524, 1.315], [3.22, 0.003, 12.79], [11.901, 5.245, 0.194], [1.401, 11.829, 12.52], [7.371, 10.503, 12.511], [11.197, 2.555, 13.319], [13.724, 8.677, 2.481], [1.234, 8.405, 8.025], [11.196, 5.973, 4.403], [3.481, 0.348, 4.366]], "Se": [[7.591, 6.472, 4.315], [5.317, 3.56, 10.711], [14.057, 13.436, 6.079], [13.293, 1.08, 2.357], [11.439, 6.766, 10.464], [5.722, 1.621, 3.812], [2.104, 3.725, 0.903], [11.151, 12.379, 2.452], [9.755, 7.947, 7.259], [12.441, 2.447, 6.433], [7.468, 6.735, 9.988]], "Si": [[11.416, 0.356, 3.47], [13.167, 13.004, 1.497], [10.108, 13.545, 7.082], [0.515, 1.603, 6.428], [4.57, 4.602, 8.804], [8.447, 6.216, 7.969], [11.743, 7.455, 8.293], [10.745, 4.578, 10.324], [3.38, 5.574, 1.278], [6.782, 6.12, 6.328], [4.176, 5.066, 12.02], [5.319, 6.777, 9.174], [11.926, 0.289, 5.79], [8.936, 12.685, 10.634]], "Te": [[5.561, 5.308, 0.043], [2.873, 10.593, 8.941], [9.305, 11.362, 6.131], [8.403, 7.965, 12.969], [10.972, 13.575, 9.431], [5.24, 8.053, 7.046], [8.044, 0.906, 6.829], [0.9, 11.432, 2.179], [12.886, 9.682, 8.61], [1.762, 1.723, 8.701], [5.604, 3.854, 6.671], [7.265, 0.559, 11.078], [2.179, 7.694, 0.433], [13.393, 5.323, 2.631], [9.838, 11.882, 12.831], [7.834, 10.67, 9.652], [1.072, 12.482, 9.741], [9.582, 5.611, 1.729], [4.364, 9.337, 0.397], [8.38, 0.931, 0.714], [3.824, 7.439, 11.049], [9.36, 1.836, 3.193], [7.698, 10.84, 2.227], [4.182, 5.901, 3.621], [5.13, 11.865, 5.534], [13.09, 5.894, 6.879], [11.377, 8.782, 4.175], [4.447, 13.088, 1.03], [9.087, 4.022, 12.154], [2.015, 4.548, 8.831], [1.8, 4.206, 12.401], [1.894, 2.799, 4.716], [9.678, 4.037, 8.106], [4.111, 13.986, 7.079], [13.183, 13.377, 13.052], [5.772, 9.044, 2.834], [1.826, 6.22, 5.053], [12.625, 3.008, 10.885], [4.907, 13.197, 10.669], [1.653, 8.991, 5.273], [12.24, 8.936, 0.076]]}}, "run_times": ["a learned potential's quench at 0.5 K/ps in LAMMPS, 4 melts to a run, 4 runs (399 to 401 atoms): 5,086 to 7,477 s each on 4 vCPUs (AMD EPYC).", "a learned potential's quench of 6 small cells in LAMMPS (78 atoms): 278 s on 4 vCPUs (AMD EPYC).", "r²SCAN-D3 relaxation, 6 runs (77 to 83 atoms): 181 to 471 s each on 16 vCPUs (AMD EPYC, Intel Xeon).", "r²SCAN-D3 single point, 6 runs (77 to 83 atoms): 10 to 14 s each on 16 vCPUs (AMD EPYC, Intel Xeon).", "HSE06 single point, 6 runs (77 to 83 atoms): 31 to 53 s each on 16 vCPUs (AMD EPYC, Intel Xeon)."]}